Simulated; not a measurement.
{"formula": "K2Pt(PO4)2", "space_group": "P-3", "property": "spin–orbit splittings at the band edges", "method": {"name": "r²SCAN with spin–orbit coupling", "program": "dft", "known_error": "In our tests on 11 semiconductors with no atom heavier than tellurium, r²SCAN's split-off energies were typically 5% under the measured ones (in Carrier and Wei, arXiv:cond-mat/0403409), while its gaps are usually too narrow, and its spin splittings have had only one test against measurement (Sakano et al., arXiv:1205.3005)."}, "notes": ["The bands, and so the gap, were made self-consistent with spin–orbit coupling, with no atom moved.", "The crystal has an inversion, which with time reversal keeps every level twofold, so no band's spins are split.", "Coordinates of k are in the reciprocal axes of the conventional cell.", "The remaining notes are on the crystal's structure and ground state.", "In our tests on compounds of Rh, Ir, Pd, Pt or Au with oxygen or a halogen, the gap in r²SCAN was typically 30 to 50% narrower than HSE06's, which may itself be too wide."], "values": {"r²SCAN_gap_without_the_coupling_eV": 2.75, "r²SCAN_gap_with_the_coupling_eV": 2.73, "valence_top_at": "near k = (0.5, −0.44, 0.42)", "conduction_bottom_at": "near k = (0.21, −0.08, 0.25)", "valence_spin_splitting_meV": 0, "valence_spin_splitting_coefficient_α_eV_Å": 0, "conduction_spin_splitting_meV": 0, "conduction_spin_splitting_coefficient_α_eV_Å": 0}, "structure": {"cell": {"a": 4.865, "c": 9.164}, "sites": [["K", "2d", "1/3", "2/3", 0.3597], ["Pt", "1a", 0, 0, 0], ["P", "2d", "1/3", "2/3", 0.818], ["O", "2d", "1/3", "2/3", 0.6521], ["O", "6g", 0.0446, 0.3496, 0.8696]], "relaxed_in": "r²SCAN", "starting_structure": "a calculated one, made by putting other elements into a structure from the Materials Project or the Crystallography Open Database and relaxing it with the learned potential PET-OMat"}, "ground_state": {"method": "r²SCAN", "program": "dft", "energy_above_hull_meV_per_atom": 21, "magnetic_order": "none"}, "notes_on_the_results": {"notes": ["Without the coupling, neither edge is a threefold level that lies clear of the other bands, so no split-off energy is given."]}, "run_times": {"this_property": ["r²SCAN+SOC single point with band energies (13 atoms, 75 k-points, with a search for the band edges over many further k-points): 11 s on 16 vCPUs (Intel Xeon)."]}}